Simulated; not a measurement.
{"material": "amorphous Sn₅₉Al₂₅Ga₁₆ oxide", "nominal_atomic_percent": {"Al": 8.94, "Ga": 5.72, "O": 64.22, "Sn": 21.11}, "how_its_cells_were_made": "The learned potential PET-MAD-S 1.6 cooled 6 melts of about 100 atoms (starting temperature 3200 to 4000 K) at 71 to 87 K/ps, with its pressure corrected to DFT's, to 45% of their starting temperature, and then to 300 K in a few ps. VASP, in r²SCAN+rVV10 without spin, then relaxed each glass's atoms and volume at 0 K. Springs kept the hot anions from pairing. So fast a quench leaves more disorder than a real glass has, and the composition may really crystallise or unmix.", "cells": 6, "density": {"method": "The volume that VASP's r²SCAN+rVV10 gave after the learned potential's quench.", "known_error": "It was 4% from the measured density (root mean square) in 45 oxide glasses and dense films.", "g_per_cm3": 5.81}, "thermal_conductivity": {"method": "Calculated by the harmonic theory of Allen and Feldman, in r²SCAN+rVV10 without spin, by our plane-wave PAW DFT code. That relaxed each cell's atoms again at its volume, to 0.003 eV/Å, and found its force constants by perturbation theory, at 500 eV and Γ. They were interpolated to 4×4×4 wavevectors, with the long-ranged forces of the Born charges. A mode's diffusivity sums its couplings to the others by the heat flux, and we gave that sum's delta function a Gaussian's standard deviation of 1.2 to 1.3 meV, which is four spacings of the lower half of the modes. The modes have Bose–Einstein statistics, and the structure is frozen at every temperature. Anharmonicity, the long free paths of sound waves, any electrons' heat and a film's interfaces are left out.", "known_error": "It usually reads low, and it failed its check on films. For about 55 bulk oxide glasses at room temperature, it gave a median 0.8 of the measured value, and 0.65 to 1.1 for eight in ten. About a quarter of those were measured as diffusivities, which we multiplied by our own heat capacities. For 19 oxide and nitride films the median was 0.8 too, but that range was 0.5 to 1.6, and it predicted the changes between one laboratory's films no better than assuming none. In–Zn and In–Ga–Zn oxides read 0.45 to 0.75, and no oxide of Hf or Zr could be checked. Other temperatures are nearly unchecked, and the cold values can be much lower still, as Si₃N₄'s was at 100 K.", "numerical_tests": "In tests on three to fourteen oxide cells each, other k-points, a higher cutoff or HSE06 moved the value at 300 K by under 2%. Twice the atoms moved Al₂O₃'s by 2%, and SiO₂'s by −1 ± 8%. VASP's force constants, with our own sum, agreed within 3% in two cells.", "at_300_k_w_per_m_k": 0.856, "its_standard_error_over_the_cells": 0.02, "by_cell_at_300_k_w_per_m_k": {"1": 0.819, "2": 0.781, "3": 0.86, "4": 0.895, "5": 0.865, "6": 0.918}, "thermal_diffusivity_at_300_k_mm2_per_s": 0.339, "by_temperature_w_per_m_k": {"100 K": 0.426, "150 K": 0.59, "200 K": 0.709, "250 K": 0.795, "300 K": 0.856, "400 K": 0.933, "500 K": 0.976, "600 K": 1.0}}, "minimum_thermal_conductivity": {"method": "Cahill and Pohl's formula, for comparison, with the speeds of sound from Voigt's averages of VASP's r²SCAN+rVV10 elastic constants. For those a learned potential proposed how the ions follow a strain.", "known_error": "For about 75 oxides and nitrides, the value at 300 K was a median 1.0 times the measured one, and 0.7 to 1.6 for eight in ten. Such cells' Young's moduli average about a fifth under the measured ones, so the speeds are probably a tenth low.", "longitudinal_and_transverse_speeds_km_per_s": [5.7, 2.98], "at_300_k_w_per_m_k": 1.1, "at_high_temperature_w_per_m_k": 1.2}, "thermodynamics": {"method": "Our harmonic sums over the same r²SCAN+rVV10 modes of our DFT code, at constant volume.", "known_error": "They weren't checked against measurements. They leave out anharmonicity, expansion, the glass transition and the configurational entropy.", "heat_capacity_j_per_g_k": {"100 K": 0.165, "150 K": 0.257, "200 K": 0.332, "250 K": 0.39, "300 K": 0.434, "400 K": 0.491, "500 K": 0.524, "600 K": 0.544}, "vibrational_entropy_at_300_k_j_per_k_and_mole_of_atoms": 17.9, "zero_point_energy_mev_per_atom": 74.3}, "vibrations": {"method": "Our sums over the same harmonic r²SCAN+rVV10 modes and Allen–Feldman diffusivities of our DFT code, with the cells pooled. A participation ratio is 1 where all atoms share a mode's energy equally.", "known_error": "They weren't checked against measurements. In four cells of various glasses, VASP's wavenumbers agreed within about 5 cm⁻¹ (root mean square). So small a cell describes the lowest band poorly, and overstates a localised mode's participation ratio.", "columns": ["per cent of the modes", "their mean diffusivity in mm²/s", "per cent of the conductivity at 300 K", "their mean participation ratio at Γ", "per cent of the infrared intensity at Γ, by the Born charges of every cell"], "by_wavenumber_per_cm": {"0 to 100": [6.6, 0.668, 17.7, 0.23, 0.9], "100 to 200": [17.2, 0.433, 28.9, 0.32, 5.0], "200 to 300": [16.5, 0.33, 19.7, 0.39, 12.7], "300 to 400": [13.1, 0.263, 11.2, 0.36, 14.8], "400 to 500": [12.7, 0.245, 8.7, 0.32, 18.2], "500 to 600": [11.8, 0.252, 7.0, 0.28, 19.6], "600 to 700": [9.8, 0.227, 4.3, 0.23, 15.5], "700 to 800": [8.1, 0.159, 2.0, 0.15, 8.0], "800 to 900": [3.5, 0.103, 0.5, 0.08, 4.0], "900 to 1000": [0.6, 0.025, 0.0, 0.03, 1.0], "1000 to 1100": [0.2, 0.013, 0.0, 0.02, 0.3]}}, "dielectric_response": {"method": "Perturbation theory in r²SCAN+rVV10 by our DFT code, on a shifted 2×2×2 mesh, with the ions' part from the harmonic modes at Γ. One soft mode can dominate that part in a cell, so these are medians over every cell.", "known_error": "These weren't themselves checked against measurements. In 356 oxide cells both constants were a median 2% above those of a method in VASP, whose static constant erred by about 25% against measured oxides. That one was 1.6 to 1.8 times too high for five of nine films with much La or Zr, and only 0.4 to 0.6 of the four highest measured constants, those of Nb₂O₅, SrTa₂O₆, LaLuO₃ and a bismuth borate.", "electronic_dielectric_constant": 3.93, "static_dielectric_constant": 13.7, "mean_born_charges_e": {"Al": 2.96, "Ga": 3.06, "O": -2.03, "Sn": 4.08}}, "run_times": ["r²SCAN+rVV10 relaxation, perturbation theory with a field and Allen–Feldman sums in our DFT code, 6 runs (98 to 103 atoms): 439 to 709 s each on 16 vCPUs (AMD EPYC)."]}